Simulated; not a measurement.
{"formula": "Sr3In2P4", "space_group": "Pnnm", "property": "point defect", "of": {"defect": "O on P's site", "site": ["P", "4g", 0.2388, 0.5676, 0]}, "method": {"name": "r²SCAN+rVV10 supercell at one k-point, searched from several starting structures in PBEsol, corrected for its size, and set against HSE06's band edges", "program": "VASP 6.6.1, with our DFT code for the band edges and the permittivity, and pydefect 0.10.1 for the correction"}, "notes": ["Charges from +1 to −1 were calculated, in a supercell of 72 atoms whose images lie 11.0 Å apart. There, at one mean-value k-point, away from Γ, VASP relaxed 13 defect structures with PBEsol, and then, with r²SCAN+rVV10, the best at each charge that the defect held. A relaxation stops, often at its first step in the second functional, once it is predicted to gain under 4 meV more in the first or 8 meV in the second, and that gain is counted. One that runs out of steps may have up to 50 meV left. The size correction (after Kumagai and Oba) uses a static permittivity of 14.8 to 17.5 by axis. Of two sites it is on the one that is lowest at a charge of +1, by 0.75 eV in PBEsol. Its other charges were started only there, and on another site its levels may differ.", "O₂ is taken as no richer than at 1000 K and 1 bar, and all else is at 0 K.", "Only the nearest neighbours are listed, so longer bonds may be left out."], "caution": "Some of these results are doubtful; see the notes after them.", "structure": {"cell": {"a": 6.849, "b": 16.289, "c": 4.297}, "sites": [["Sr", "2a", 0, 0, 0], ["Sr", "4g", 0.2883, 0.1985, 0], ["In", "4g", 0.1341, 0.4146, 0], ["P", "4g", 0.2388, 0.5676, 0], ["P", "4g", 0.2453, 0.8339, 0]], "relaxed_in": "r²SCAN+rVV10", "starting_structure": "a calculated one from the Materials Project"}, "values": {"host_band_gap_eV": 1.33, "stable_charges": null, "transition_levels": [{"charges": "+1/0", "above_valence_band_eV": null, "below_conduction_band_eV": null}, {"charges": "0/-1", "above_valence_band_eV": null, "below_conduction_band_eV": null}], "formation_energy_with_fermi_level_at_valence_band_top_eV": {"+1": 0.89, "0": null, "-1": 2.93}, "formation_energy_with_fermi_level_in_mid_gap_eV": null, "growth_for_these_energies": {"favours_the_defect": "most", "chemical_potentials_from_elements_at_0_K_eV": {"O": -4.36, "P": -0.87}, "in_equilibrium_with": ["solid SrIn₂P₂ from the Materials Project", "solid Sr₃InP₃ from the Materials Project", "solid Sr₃(PO₄)₂ from the Materials Project"]}, "unpaired_electrons": {"+1": 0, "0": 1, "-1": 0}}, "ground_state": {"method": "r²SCAN+rVV10", "program": "our DFT code", "energy_above_hull_meV_per_atom": 0, "magnetic_order": "none"}, "notes_on_the_results": {"notes": ["Aligned by the mean electrostatic potential, HSE06's valence-band top lies 0.27 eV below r²SCAN+rVV10's, and its conduction-band bottom 0.09 eV above r²SCAN+rVV10's, whose gap is 0.97 eV with the supercell's settings. Unless it is said below, a deep level stays put while those edges move, so its depth changes by that edge's shift.", "The charges' crossing (+1/−1) lies 1.02 eV above the valence-band top.", "At a charge of +1, it has 2 In at 2.23 to 2.30 Å and 2 Sr at 2.70 Å, where P had 2 In at 2.58 Å and 4 Sr at 3.01 to 3.03 Å (of which 2 Sr are now 3.44 to 3.47 Å away), and lies 0.5 Å off the site. At a charge of −1, it has 1 In at 2.10 Å and 2 Sr at 2.34 Å, where P had 2 In at 2.58 Å and 4 Sr at 3.01 to 3.03 Å (of which 2 Sr are now 3.56 to 3.76 Å away and 1 In is now 3.26 Å away), and lies 1.1 Å off the site. At a charge of 0 the defect has the localised electron. 37% of its orbital is on one In, with 20% in all on two P and 10% on one O nearby. The In's bond to O, of 2.23 Å, lengthens by 0.97 Å, and its 3 bonds to P, of 2.53 to 2.61 Å, lengthen by 0.04 Å. The In moves 0.26 Å relative to those neighbours.", "The following capture's numbers are only for information, and aren't settled, since the energy of one of its two charges isn't. At a charge of 0 the defect can capture a hole from the valence-band top, which frees 0.89 eV. The atoms then move, by 7.2 amu^½ Å in mass-weighted distance, and give 0.65 eV to phonons, so the emission peaks at 0.24 eV. Of that relaxation, 0.07 eV is the correction for the cell's size, mostly for the ions' polarisation beyond it. The motion and its forces are only those within the cell. By the forces that set off that motion, the phonons' mean energy is 20 meV, and so the Huang–Rhys factor is 32. That makes the band 0.27 eV wide at half its height in the cold, and 0.44 eV at 300 K. The two states' parabolas cross 0.02 eV up, which is the classical barrier to capture without light. Any error in HSE06's gap passes into these energies.", "At a charge of 0 the electron is loosely trapped. In our tests such ones came out up to 1.1 eV deeper than in HSE06, so that charge's energy and levels aren't settled. That charge may be the lowest in mid-gap, so the energy there isn't settled.", "These numbers aren't settled, and are only for information. The charges that came out stable are +1, 0 and −1. With the Fermi level at the valence-band top, the formation energy came out at 1.78 eV at a charge of 0. A localised carrier's energy is from an orbital of the distorted cell without it, and moves with its band edge from r²SCAN to HSE06. Counted from the valence-band top, the runs put the level (+1/0) at 0.89 eV and the level (0/−1) at 1.16 eV. In mid-gap the formation energy came out at 1.55 eV.", "The remaining notes are on the crystal's structure and ground state.", "Learned potentials relaxed some other structures of this formula and put them higher, and DFT didn't calculate them, so one may still be lower.", "At its size, the gap in r²SCAN+rVV10 is typically 20 to 40% too narrow, by our tests, and can be under half the real one."], "on_the_method": {"known_error": "Twenty donors' levels were 0.15 eV from measured ones on average, but the seven deeper than 0.1 eV were 0.4 off and the worst 1.4; formation energies were 0.5 eV off for Schottky and Frenkel pairs, nearly all in halides, and a like calculation of neutral oxygen vacancies was 0.8 eV off."}}, "run_times": {"this_property": ["Our DFT code, r²SCAN single point, 2 runs (18 atoms): 14 s (24 k-points) and 25 s (84 k-points) on 4 vCPUs (AMD EPYC).", "Our DFT code, r²SCAN single point with band energies (18 atoms, 24 k-points, bands at 44 k-points): 10 s on 16 vCPUs (AMD EPYC).", "Our DFT code, r²SCAN single point with band energies (18 atoms, 24 k-points, bands at 4 k-points): 10 s on 4 vCPUs (AMD EPYC).", "Our DFT code, HSE06 single point (18 atoms, 30 k-points): 86 s on 32 vCPUs (AMD EPYC).", "Our DFT code, r²SCAN single point with band energies (18 atoms, 64 k-points, bands at 4 k-points): 21 s on 4 vCPUs (AMD EPYC).", "Our DFT code, r²SCAN DFPT Γ-point phonons, permittivity and Born charges with their ground state (18 atoms, 48 k-points, 234-point k-mesh for the density and further k-points of its own for the field's response): 3.0 min on 16 vCPUs (AMD EPYC).", "pydefect, finite-size charge corrections, 20 runs: 2 to 3 s each on 4 vCPUs, summing to 49 s.", "Its runs, timed or not, include those on the perfect crystal, and any on an element, but not those behind its hull of competing phases."]}}